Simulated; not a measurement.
{"formula": "YPd2Ga", "space_group": "P6_3/mmc", "property": "electric field gradients and quadrupole couplings", "method": {"name": "r²SCAN", "program": "dft", "known_error": "In our tests on 74 crystals, 83 quadrupole couplings of various elements lay typically 10% from the measured ones, and within 25% four times in five, though small ones can be far off."}, "notes": ["The gradients are for atoms at rest. Vzz is the tensor's principal value of largest size. A coupling is the size of eQVzz/h, for the isotope's tabulated quadrupole moment Q (Stone, IAEA, INDC(NDS)-0833, 2021)."], "caution": "Some of these results are doubtful; see the notes after them.", "structure": {"cell": {"a": 4.363, "c": 9.033}, "sites": [["Y", "2c", "1/3", "2/3", 0.25], ["Pd", "4f", "1/3", "2/3", 0.5792], ["Ga", "2a", 0, 0, 0]], "relaxed_in": "r²SCAN", "starting_structure": "a calculated one from the Alexandria database"}, "values": {"sites": {"Y": {"Vzz_1e21_V_per_m2": -4.84, "asymmetry": 0.0}, "Pd": {"Vzz_1e21_V_per_m2": null}, "Ga": {"Vzz_1e21_V_per_m2": 9.56, "asymmetry": 0.0, "Vzz_axis": "along c", "isotope": "69Ga", "quadrupole_coupling_size_MHz": 39.5, "highest_NQR_line_MHz": 19.8}}}, "ground_state": {"method": "r²SCAN", "program": "dft", "energy_above_hull_meV_per_atom": 5, "magnetic_order": "none"}, "notes_on_the_results": {"notes": ["In 10²¹ V/m², Vzz comes out as +0.04 (asymmetry 0.00) at Pd. That isn't given as a value, since it changes much with the k-points.", "By Löwdin's projections, Ga's p orbital along the axis of Vzz holds 0.69 electrons, and the two across it 0.84 each on average. These counts move charge from anions to cations, so they compare only between sites with like neighbours, and to about 0.03 electron. In our tests an imbalance of under 0.2 electron followed the gradient poorly.", "At Y, a coarser mesh of k-points may change the gradient by up to a quarter, or by 0.04 × 10²¹ V/m² where it is small.", "The remaining notes are on the crystal's structure and ground state.", "The crystal lies 5 meV per atom above another structure of this formula, one from the Materials Project in space group Pnma."]}, "run_times": {"this_property": ["r²SCAN single point with electric field gradients (8 atoms, 3,249 k-points): 11 s on 16 vCPUs (AMD EPYC).", "r²SCAN single point with electric field gradients (8 atoms, 1,575 k-points): 18 s on 4 vCPUs (AMD EPYC).", "r²SCAN single point (8 atoms, 864 k-points): 17 s on 4 vCPUs (AMD EPYC).", "Together these used 5.3 vCPU-minutes."]}}